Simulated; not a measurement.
{"formula": "MnVF5·2H2O", "space_group": "Imma", "property": "lattice thermal conductivity", "of": {"temperature_K": 600}, "method": {"name": "the phonons' Boltzmann equation with three-phonon, four-phonon and isotope scattering but none by spins, and wave-like tunnelling between branches, on forces from r²SCAN+U", "program": "The DFT code, phono3py 4.13 and FourPhonon 1.3, with our own scripts for the force constants", "known_error": "In our tests near 300 K, some in PBEsol, crystals that were too anharmonic for this method or had imaginary modes came out at 0.3 to 4 times the measured value."}, "notes": ["The crystal is taken as perfectly ordered, and any mixing of its elements on one kind of site, as in a solid solution, would usually lower the conductivity, and greatly if their masses differ widely.", "An element's sites are numbered in the order in which the structure lists them.", "Wavevectors q are in the reciprocal axes of the conventional cell. After ≡ comes the shortest equivalent one.", "The remaining notes are on the crystal's structure and ground state.", "In our tests on five chlorides and bromides, the gap in r²SCAN with a U was up to 1.5 eV too narrow. We have tested no fluoride, whose gap may be several eV too narrow.", "r²SCAN+U can choose the wrong magnetic order, or give one to a crystal that really has none."], "caution": "Some of these results are doubtful; see the notes after them.", "structure": {"cell": {"a": 7.666, "b": 10.916, "c": 6.574}, "sites": [["Mn", "4a", 0, 0, 0], ["V", "4c", 0.25, 0.25, 0.25], ["O", "8h", 0, 0.0695, 0.6946], ["H", "16j", 0.1011, 0.0917, 0.6135], ["F", "4e", 0, 0.25, 0.3292], ["F", "16j", 0.2103, 0.1248, 0.0497]], "relaxed_in": "r²SCAN+U (U = 1.7 eV on Mn and 1 eV on V)", "starting_structure": "a calculated one from the Materials Project"}, "values": {"conductivity_W_per_m_K": null}, "ground_state": {"method": "r²SCAN+U", "program": "dft", "energy_above_hull_meV_per_atom": 0, "magnetic_order": "antiferromagnetic", "kind_of_order_is_decided_in_this_method": false}, "notes_on_the_results": {"notes": ["The conductivity isn't settled, since in displacements as large as thermal motion's at 600 K the cubic forces are 30.6% of the harmonic ones, and we trust force constants of the lattice at rest only up to 30%. The fitted force constants give no imaginary phonon.", "Its phonons' widths are on average 90.7% of their frequencies, counting none as over 100%, where we trust this perturbation theory only up to 8%. Without four-phonon scattering, whose calculated rates are unsure once they are so high, the mean width would be 9.9%. The solution itself came to 1.74 W/(m K), as a mean over directions. That and the figures below may be far off, and count as no values. In our tests, crystals that were too anharmonic mostly came out at 0.4 to 0.9 times their measured conductivities, but CuI at 4 times. The force constants were fitted to the forces in 54 randomly displaced supercells, with Born charges found by perturbation theory with PBEsol+U, on the crystal as relaxed in that, with a U of 3.9 eV on Mn and 2.4 eV on V.", "By direction, the solution came to 3.07 W/(m K) along a, 0.60 along b and 1.54 along c.", "The forces are those of the antiferromagnetic state that was calculated, at 0 K. Its spins or orbitals then have less symmetry than the crystal, so the fit averages the force constants over their domains, and misses the harmonic forces by 0.7%. Heat that the spins carry is left out, and so is their scattering of phonons. That scattering would lower the lattice's part, above all where the spins are disordered. In our test at 300 K, MnF₂, MnO and MnTe, and NiO and Fe₂O₃ with a U, came out at 0.7 to 1.4 times their measured conductivities, but Cr₂O₃ at 3.4 times.", "The heat capacity is 3.18 MJ/(m³ K). In displacements as large as classical thermal motion's, the cubic forces are 31% of the harmonic ones. The strongest bonds set that figure, which says little of a loosely held atom. Over all the modes, most of which carry little heat, the phonons' widths are on average 90.7% of their frequencies, and would be 9.9% without four-phonon scattering. Four-phonon collisions make 75% of the scattering of those that carry the heat.", "Half of the heat is carried by phonons below 39 cm⁻¹, and nine tenths below 186, in a spectrum that reaches 3687 and whose widest gap runs from 1684 to 3587. Half is carried by free paths of over 2.4 nm, in modes that hold 0.15% of the heat capacity. Half is carried by phonons that are faster than 2.8 km/s, and half by those that live longer than 0.84 ps. These medians follow whichever modes still carry the heat, so more scattering can raise them. Those figures are of the mean over directions. In the worst one, half of the heat is carried by modes that hold 0.04% of the heat capacity, and the carriers' velocities have a median component that way of 2.7 km/s, and their lifetimes a median of 1.5 ps. In the best, those are 0.13%, 1.8 km/s and 0.24 ps.", "By frequency, in steps of 50 cm⁻¹ from zero, the shares of the heat are 69, 11, 6, 6, 3 and 3%, with 3% above 300. By branch, counted from the lowest at each wavevector, the first 6 carry 20, 53, 4, 1, 1 and 1%, and the other 72 together 21%.", "These are the 8 modes with the largest shares of the heat on this mesh of 210 wavevectors, each with its number of equivalent wavevectors, its frequency, speed and lifetime, and their joint share: branch 2 at q = (0, 1/3, 0), ×2, 34 cm⁻¹, 3.2 km/s, 2.6 ps, 13.2%; branch 2 at q = (0, 1/3, 1/7), ×4, 39 cm⁻¹, 3.0 km/s, 1.6 ps, 11.1%; branch 2 at q = (1/5, 1/3, 0), ×4, 40 cm⁻¹, 2.6 km/s, 1.9 ps, 9.7%; branch 2 at q = (0, 0, 1/7), ×2, 23 cm⁻¹, 3.1 km/s, 1.9 ps, 5.5%; branch 1 at q = (0, 0, 1/7), ×2, 21 cm⁻¹, 2.9 km/s, 1.9 ps, 4.8%; branch 1 at q = (1/5, 0, 1/7), ×4, 34 cm⁻¹, 2.8 km/s, 0.92 ps, 4.6%; branch 1 at q = (1/5, 0, 0), ×2, 27 cm⁻¹, 3.0 km/s, 1.0 ps, 3.7%; branch 2 at q = (1/5, 0, 1/7), ×4, 36 cm⁻¹, 2.9 km/s, 0.61 ps, 3.3%. The modes nearest Γ also stand for the longer waves that the mesh misses, so their shares, and those of the lowest frequencies, depend on the mesh. The four-phonon rates are sampled at random, so the lifetime and share of a mode that is scattered mostly that way can be far off.", "It would be 40% higher without four-phonon scattering, the same with one isotope of each element, and the same by relaxation times. Tunnelling between modes gives 96% of it, or 1.7 W/(m K), which is left out of the shares of the heat above. In grains of 100 nm, whose walls scatter every phonon, it is 1.74 W/(m K), or 100% as much. That includes 1.7 W/(m K) of tunnelling, which was calculated again with the walls' scattering added to the modes' widths. Of the heat in those grains, tunnelling aside, half is carried below 39 cm⁻¹ and nine tenths below 188, and the lowest three branches carry 75%. With tunnelling, the conductivity within such a grain is 3.07 W/(m K) along a, 0.60 along b and 1.54 along c. Tunnelling isn't calculated again for the mean values without four-phonon scattering and with one isotope of each element, but is held at 1.7 W/(m K).", "By the fitted force constants, the lowest optical mode at Γ is 75 cm⁻¹, moving the atoms mostly along b, with 79% of its kinetic energy on O; and the lowest mode of the waves that double the cell, at the zone-boundary point q = (0, 0, 1) ≡ (0, 1, 0), is 42 cm⁻¹, with 56% of its kinetic energy on F (56% on F2), 21% on Mn and 20% on O. A mode can be low because its atoms are heavy, so these shares needn't show which atom is held most loosely.", "At 600 K its phonons are strongly damped. Heat then also shifts their frequencies, which is left out, and can change the value by a third or more. The widths and the four-phonon share may be too high, and the conductivity too low, since the crystal has stiff bonds, with phonons up to 3687 cm⁻¹, and where such bonds swing, as in a molecular ion, this method can overstate four-phonon scattering. Hydrogen's zero-point motion is large, and its effect on the force constants is left out. In our test, r²SCAN gave LiH 1.5 times its measured conductivity, and NaH 3 times a pressed pellet's.", "A separate calculation of its harmonic spectrum, by frozen waves, found no imaginary mode at its own wavevectors.", "The remaining notes are on the crystal's structure and ground state.", "The magnetic order is undecided, since the lowest states are too close to rank with confidence.", "The gap depends on the order: in r²SCAN+U and on the same k-points, another state, with a net moment of 5.0 μB per formula unit, has a gap that is 0.05 eV narrower."]}, "run_times": {"this_property": ["Drawing of randomly displaced supercells: 2 s on 4 vCPUs (AMD EPYC).", "r²SCAN+U single point, 58 runs (spin-polarised): from 31 s (78 atoms, 9 k-points) to 6.2 min (130 atoms, 2×2×2 k-mesh) on 16 vCPUs, summing to 2.1 h.", "PBEsol+U single point, 3 runs (26 atoms, spin-polarised): from 11 s (45 k-points) to 29 s (144 k-points) on 16 vCPUs (AMD EPYC), summing to 55 s.", "PBEsol+U search for the lowest filling of the orbitals (26 atoms, 16 k-points, spin-polarised, light settings): 85 s on 4 vCPUs (AMD EPYC).", "PBEsol+U relaxation (26 atoms, 45 k-points, spin-polarised, 6 steps): 22 s on 16 vCPUs (AMD EPYC).", "PBEsol+U single point with band energies, 2 runs (26 atoms, 144 k-points, spin-polarised): 32 s (bands at 102 k-points) and 35 s (bands at 132 k-points) on 16 vCPUs (AMD EPYC).", "PBEsol+U DFPT permittivity and Born charges with their ground state (26 atoms, 72 k-points, further k-points of its own for the field's response, spin-polarised): 3.4 min on 16 vCPUs (AMD EPYC).", "phono3py and FourPhonon, phonon Boltzmann transport with three-phonon scattering and randomly sampled four-phonon processes, after a fit of force constants to given forces (26 atoms, 210 three-phonon q-points): 4.2 min on 16 vCPUs (AMD EPYC).", "Together these used 37 vCPU-hours."]}}